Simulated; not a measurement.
{"formula": "Zr6FeAg2", "space_group": "P-62m", "property": "magnetic ground state among collinear orders", "method": {"name": "r²SCAN", "program": "dft", "known_error": "On metals of V to Ni other than oxides and halides in our tests, it told rightly whether a magnet has a net moment or is an antiferromagnet in 82 of 96, made strong magnets' net moments 14% too large on average, and gave moments to 13 of 22 that have no magnetic order. Its competing phases and elements may have used any of our builds. Put on one zero, their energies agreed within 0.13 meV per atom in nine of ten, but about one magnetic run in fifty ended in another state."}, "notes": ["The moments are spins alone, and a site's is that within a sphere whose radius is about 0.4 of its atom's shortest bond.", "A label such as Zr2 counts that element's sites, in the structure's order.", "r²SCAN puts the magnetic metals Cr, Fe and Co too low in energy beside many of their compounds, so one that has been made can seem unstable, most of all where that element is among its competing phases.", "Plain r²SCAN's moments in the antiferromagnetic metals that we tested were about right where the measured ones are large, but 1 to 2 μB too high where those are about 2 μB or less. Plain r²SCAN also gives moments, small or large, to many metals that have no magnetic order."], "caution": "Some of these results are doubtful; see the notes after them.", "structure": {"cell": {"a": 8.084, "c": 3.244}, "sites": [["Zr", "3f", 0.39, 0, 0], ["Zr", "3g", 0.7579, 0, 0.5], ["Fe", "1a", 0, 0, 0], ["Ag", "2d", "1/3", "2/3", 0.5]], "relaxed_in": "r²SCAN", "starting_structure": "a calculated one from the Alexandria database"}, "values": {"magnetic_order": "antiferromagnetic", "kind_of_order_is_decided_in_this_method": false, "net_moment_μB_per_formula_unit": 0.0, "site_moments_μB": {"Zr2": [0.09, -0.09], "Fe": [1.0, -1.0]}, "list_of_orders": [{"order": "the ground state's order (spins opposed in none of the Fe–Fe pairs at 3.25 Å and 2/3 at 8.08 Å)", "energy_meV_per_magnetic_atom": -0.9}, {"order": "spins opposed in none of the Fe–Fe pairs at 3.25 Å and 1/3 at 8.08 Å", "energy_meV_per_magnetic_atom": -0.3}, {"order": "parallel spins", "energy_meV_per_magnetic_atom": 0}, {"order": "spins opposed in half of the Fe–Fe pairs at 3.25 Å and none at 8.08 Å (0.2 μB on Fe)", "energy_meV_per_magnetic_atom": 15.1}]}, "ground_state": {"method": "r²SCAN", "program": "dft", "energy_above_hull_meV_per_atom": 101}, "notes_on_the_results": {"notes": ["By their coarse meshes of k-points, the list's energies can be several meV off.", "The magnetic order is undecided, since the lowest states are too close to rank with confidence. One of them has a net moment of 0.4 μB per formula unit, and the values are for another. Spins are parallel out to 6.49 Å, and opposed in 2/3 of the Fe–Fe pairs at 8.08 Å and in 2/3 at 8.71 Å. The spins form alternating (100) layers, 7.0 Å apart.", "This is the lowest state found from 13 collinear starts. The list's distances and energies, per Fe, are from rougher runs with fewer k-points, on the structure relaxed from parallel spins. With the two compared states relaxed and with the full k-points, this state lies 1.9 meV per Fe below parallel spins. The list leaves out the state without moments, which lies at +18.3.", "In its magnetic order, a distortion shifts atoms by up to 0.01 Å, which is averaged out in the structure that is given."]}}